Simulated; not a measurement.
{"formula": "WMo3", "space_group": "Fm-3m", "property": "Bader charges", "method": {"name": "r²SCAN, with Bader's analysis of the density", "program": "our DFT code", "known_error": "In our tests on over 100 crystals, our DFT code's and VASP's mean charges of an element differed by 0.01 e in the median, and by about 0.3 e at most, in perchlorates, where our DFT code's match a calculation with all the electrons."}, "notes": ["Sites are numbered by element in the order of the structure's list, and are given only where an element's atoms differ by 0.05 e or more.", "A Bader charge is not an oxidation state: in a salt it's usually smaller, and in an alloy it also counts how the atoms share the space.", "Our own script averages the atoms' charges, and gives any maximum of the density on a bond between two like atoms of a non-metal or metalloid to those atoms.", "Electrons between the atoms, as in an electride, count as an atom's unless the density has a maximum there.", "The values leave out spin–orbit coupling."], "values": {"mean_charges_e": {"W": -0.2, "Mo": 0.07}, "charges_of_unlike_sites_e": {"Mo1": 0.12, "Mo2": 0.04}, "mean_basin_volumes_Å3": {"W": 17.0, "Mo": 15.3}}, "structure": {"cell": {"a": 6.311}, "sites": [["W", "4a", 0, 0, 0], ["Mo", "4b", 0.5, 0.5, 0.5], ["Mo", "8c", 0.25, 0.25, 0.25]], "relaxed_in": "r²SCAN", "starting_structure": "a calculated one from the Open Quantum Materials Database"}, "ground_state": {"method": "r²SCAN", "program": "our DFT code", "energy_above_hull_meV_per_atom": 1, "magnetic_order": "none"}, "run_times": {"this_property": ["Our DFT code, r²SCAN single point with Bader charges (4 atoms, 15×15×15 k-mesh): 15 s on 4 vCPUs (AMD EPYC)."]}}